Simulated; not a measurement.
{"formula": "ZrS2", "space_group": "P6_3mc", "property": "point defect", "of": {"defect": "S vacancy", "site": ["S", "2a", 0, 0, 0.1216]}, "method": {"name": "r²SCAN+rVV10 supercell at one k-point, searched from several starting structures in PBEsol, corrected for its size, and set against HSE06's band edges", "program": "VASP 6.6.1, with our DFT code for the band edges and the permittivity, and pydefect 0.10.1 for the correction", "known_error": "Seven anion vacancies' levels were 0.6 eV from measured ones on average; formation energies were 0.5 eV off for Schottky and Frenkel pairs, nearly all in halides, and a like calculation of neutral oxygen vacancies was 0.8 eV off."}, "notes": ["The remaining notes are on the crystal's structure and ground state.", "The gap in r²SCAN+rVV10 is typically 20 to 30% too narrow, by our tests."], "caution": "Some of these results are doubtful; see the notes after them.", "values": {"host_band_gap_eV": 1.78, "stable_charges": [2, 1], "further_charges_may_be_stable": true, "transition_levels": [{"charges": "+2/+1", "above_valence_band_eV": null, "below_conduction_band_eV": null}], "formation_energy_with_fermi_level_at_valence_band_top_eV": {"+2": -0.44, "+1": null}, "formation_energy_with_fermi_level_in_mid_gap_eV": 1.35, "growth_for_these_energies": {"favours_the_defect": "most", "chemical_potentials_from_elements_at_0_K_eV": {"S": -1.27}, "in_equilibrium_with": ["solid Zr₅S₈ (structure by analogy)"]}, "opposite_growth": {"chemical_potentials_from_elements_at_0_K_eV": {"S": -0.38}, "in_equilibrium_with": ["solid ZrS₃ from the Materials Project"], "adds_to_formation_energy_eV": 0.88}}, "structure": {"cell": {"a": 3.677, "c": 11.854}, "sites": [["Zr", "2b", "1/3", "2/3", 0], ["S", "2a", 0, 0, 0.1216], ["S", "2b", "1/3", "2/3", 0.3785]], "relaxed_in": "r²SCAN+rVV10", "starting_structure": "a calculated one from the Open Quantum Materials Database"}, "ground_state": {"method": "r²SCAN+rVV10", "program": "our DFT code", "energy_above_hull_meV_per_atom": 0, "magnetic_order": "none"}, "notes_on_the_results": {"notes": ["Charges from +2 to 0 were calculated, in a supercell of 54 atoms whose images lie 11.0 Å apart. There, at one mean-value k-point, away from Γ, VASP relaxed six defect structures with PBEsol, and then, with r²SCAN+rVV10, the best at each charge that the defect held. A relaxation stops, often at its first step in the second functional, once it is predicted to gain under 4 meV more in the first or 8 meV in the second, and that gain is counted. One that runs out of steps may have up to 50 meV left. The size correction (after Kumagai and Oba) uses a static permittivity of 5 to 43 by axis. Of two sites it is on the one that is lowest at a charge of +2, by 0.01 eV in PBEsol. Its other charges were started only there, and on another site its levels may differ.", "Aligned by the mean electrostatic potential, HSE06's valence-band top lies 0.31 eV below r²SCAN+rVV10's, and its conduction-band bottom 0.19 eV above r²SCAN+rVV10's, whose gap is 1.29 eV with the supercell's settings. Unless it is said below, a deep level stays put while those edges move, so its depth changes by that edge's shift.", "The level (+2/+1) isn't settled: at a charge of +1, the search for a trapped electron found only one that has at most a quarter of its orbital on any one atom, and whose depth this method can't give. It isn't known whether the defect can turn negative.", "At a charge of +2, its 3 nearest Zr (at first 2.57 Å away) move about 0.35 Å outwards.", "These further numbers aren't settled. A state at a charge of +1 isn't counted, since a carrier might trap itself more deeply. If it is counted, then by r²SCAN+rVV10's own states, at +2 and +1, (+2/+1) lies 0.33 eV below the conduction-band bottom. A carrier in a wide orbital is counted from its band edge there, and moves with it from r²SCAN to HSE06. The energy of an electron in a wide orbital depends on the cell. At its one k-point, the perfect crystal's lowest empty level lies 0.14 eV above the conduction-band bottom. At a charge of +1 the search for a trapped electron found one that is bound by 0.27 eV, but only 21% of it lies on its leading atom. The distortion that traps the electron costs 0.62 eV, so that its light would peak at 0.90 eV.", "Whether a charge more negative than +1 is stable isn't known, since that turns on an energy that this method can't give.", "These numbers aren't settled, and are only for information. With the Fermi level at the valence-band top, the formation energy came out at 1.26 eV or less at a charge of +1 and 3.02 eV or less at 0. A bound isn't a run's energy, but that of the next charge with a weakly bound carrier added.", "With the Fermi level less than 0.22 eV above the valence-band top its energy is below zero, so it would form until it had pushed the Fermi level back."]}, "run_times": {"this_property": ["Our DFT code, r²SCAN single point, 2 runs (6 atoms): 6 s (72 k-points) and 8 s (400 k-points) on 4 vCPUs (AMD EPYC).", "Our DFT code, r²SCAN single point with band energies, 4 runs (6 atoms): from 6 s (72 k-points, bands at 24 k-points) to 9 s (72 k-points, bands at 64 k-points) on 4 vCPUs (AMD EPYC), summing to 30 s.", "Our DFT code, HSE06 single point with band energies (6 atoms, 192 k-points, bands at 1 k-point): 22 s on 16 vCPUs (AMD EPYC).", "Our DFT code, r²SCAN DFPT Γ-point phonons, permittivity and Born charges with their ground state (6 atoms, 192 k-points, 576-point k-mesh for the density and further k-points of its own for the field's response): 22 s on 16 vCPUs (AMD EPYC).", "pydefect, finite-size charge corrections, 10 runs: 2 to 4 s each on 4 vCPUs (Intel Xeon), summing to 27 s.", "Its runs, timed or not, include those on the perfect crystal, and any on an element, but not those behind its hull of competing phases."]}}